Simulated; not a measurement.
{"formula": "PdZrTe2", "space_group": "P2_1/c", "property": "relaxed structure and formation energy", "method": {"name": "r²SCAN+rVV10", "program": "dft", "known_error": "On layered crystals in our tests, it missed measured formation enthalpies by 0.08 eV per atom and volumes by 1.9% on average. Its competing phases and elements may have used any of our builds. Put on one zero, their energies agreed within 0.13 meV per atom in nine of ten, but about one magnetic run in fifty ended in another state."}, "notes": ["A learned potential took the relaxation's first steps, and DFT finished it. No distortion of lower symmetry was looked for, except any that an order of spins or orbitals brings, so the crystal may be unstable against one.", "The values with spin–orbit coupling rest on a further run, with no atom moved. All the others leave it out.", "The hull is built from a list of measured and predicted phases of these elements, in the same method. Most of those were relaxed by a learned potential and then loosely by DFT, which in a few left the potential's cell as it was.", "In our tests the cohesive energies of 22 transition metals missed by 0.4 eV per atom on average, and a compound carries its elements' errors in proportion.", "A label such as Te1 counts that element's sites, in the structure's order.", "The formation energy is relative to fcc Pd (ferromagnetic in r²SCAN+rVV10, unlike the real metal; the moments lower that metal by about 10 meV per Pd atom), ω-Zr (lower in r²SCAN+rVV10 than its usual form) and trigonal Te."], "caution": "Some of these results are doubtful; see the notes after them.", "structure": {"cell": {"a": 8.319, "b": 6.876, "c": 8.519, "beta": 117.49}, "sites": [["Pd", "4e", 0.1118, 0.1559, 0.0627], ["Zr", "4e", 0.0287, 0.5309, 0.8113], ["Te", "4e", 0.2283, 0.7379, 0.1574], ["Te", "4e", 0.3181, 0.2486, 0.9034]], "relaxed_in": "r²SCAN+rVV10", "before_relaxation": {"source": "a calculated one from the Alexandria database", "space_group": "P2_1/c", "cell": {"a": 8.654, "b": 6.891, "c": 8.584, "beta": 117.56}, "sites": [["Pd", "4e", 0.1127, 0.1543, 0.0608], ["Zr", "4e", 0.0279, 0.5279, 0.812], ["Te", "4e", 0.2206, 0.7396, 0.1553], ["Te", "4e", 0.3099, 0.247, 0.9007]]}}, "values": {"formation_energy_eV_per_atom": -0.861, "energy_above_hull_meV_per_atom": 23, "cohesive_energy_eV_per_atom": 4.72, "band_gap_eV": 0.0, "states_at_fermi_level_per_eV_per_atom": 0.12, "unenhanced_sommerfeld_coefficient_mJ_per_K2_per_mol_of_atoms": 0.29, "density_g_per_cm3": 6.96, "volume_Å3_per_atom": 27.02, "magnetic_order": "none", "formation_energy_with_spin_orbit_eV_per_atom": -0.854, "band_gap_with_spin_orbit_eV": 0.0, "states_at_fermi_level_with_spin_orbit_per_eV_per_atom": 0.13, "dimensions_of_bonding": 2, "is_polar": false, "nearest_neighbours_Å": {"Pd–Te": 2.67, "Pd–Zr": 2.82}, "neighbours": {"Pd": "4 Te at 2.67 to 3.02 Å, 1 Pd at 2.71 Å and 4 Zr at 2.82 to 3.22 Å", "Zr": "4 Pd at 2.82 to 3.22 Å, 5 Te at 2.90 to 3.01 Å and 3 Zr (1 at 3.49 and 2 at 3.56 Å)", "Te1": "2 Pd at 2.67 and 3.02 Å and 3 Zr (1 at 2.93, 1 at 2.99 and 1 at 3.00 Å)", "Te2": "2 Pd at 2.68 and 2.71 Å and 2 Zr at 2.90 and 3.01 Å"}, "lowest_mixture_of_other_formulas": [{"formula": "ZrTe2", "space_group": "P-3m1", "share_of_atoms": 0.625, "formation_energy_eV_per_atom": -1.057, "structure_is_from": "the Materials Project"}, {"formula": "Pd3Te2", "space_group": "R32", "share_of_atoms": 0.208, "formation_energy_eV_per_atom": -0.389, "structure_is_from": "OQMD"}, {"formula": "ZrPd3", "space_group": "P6_3/mmc", "share_of_atoms": 0.167, "formation_energy_eV_per_atom": -0.854, "structure_is_from": "the Materials Project"}], "energy_above_that_mixture_meV_per_atom": 23}, "notes_on_the_results": {"notes": ["The states at the Fermi level are averaged over about 0.1 eV. Its bands overlap so little that this average may be what gives it most of them, so they and the Sommerfeld coefficient are only rough.", "Through its 4 Te, Pd shares edges with 1 Pd and 4 Zr, and corners with 2 Pd (Pd–Te–Pd 111°) and 2 Zr. Through its 5 Te, Zr shares edges with 4 Pd and 3 Zr, and corners with 2 Pd and 2 Zr (Zr–Te–Zr 121°).", "The strongest bonds, judged by their lengths, form layers, and the shortest contact between those is Te–Te at 3.90 Å.", "Another structure of this formula, one built by analogy with a form of PdThTe₂, in space group P3m1, lies 23 meV per atom below the crystal. That structure has a formation energy of −0.884 eV per atom and 28.0 Å³ per atom, and is listed with 4 atoms in its primitive cell. On its own mesh of k-points, that structure's gap is 0.2 eV in r²SCAN+rVV10 (a full calculation, which looks between those k-points, may find it up to 1 eV narrower, or closed).", "No lower state came from starting with parallel spins.", "It has no gap, as the valence and conduction bands overlap, by at least 0.07 eV.", "With spin–orbit coupling it has no gap, as the valence and conduction bands overlap by at least 0.06 eV. Without it there is none, as they overlap by at least 0.07 eV. The two overlaps come from different k-points, so a change in them needn't all be the coupling's.", "Its bands, in r²SCAN+rVV10, touch or overlap only slightly, and that functional can close a real gap."]}, "run_times": {"relaxation_and_ground_state": ["The learned potential PET-MAD, first guess at the structure, which DFT may not use (16 atoms): 14 s on 4 vCPUs (AMD EPYC).", "r²SCAN+rVV10 single point, 4 runs (16 atoms): from 13 s (100 k-points, light settings) to 34 s (100 k-points, spin-polarised, light settings) on 16 vCPUs (Intel Xeon), summing to 94 s.", "r²SCAN+rVV10 relaxation, 2 runs (16 atoms): 38 s (216 k-points, 2 steps) and 55 s (90 k-points, 9 steps) on 16 vCPUs (Intel Xeon).", "r²SCAN+rVV10 single point with band energies, 3 runs (16 atoms, 120 k-points): from 22 s (bands at 21 k-points) to 51 s (bands at 184 k-points) on 16 vCPUs (Intel Xeon), summing to 1.7 min.", "r²SCAN+rVV10 single point with density of states (16 atoms, 60 k-points, 480-point k-mesh for the density of states): 19 s on 16 vCPUs (Intel Xeon).", "r²SCAN+rVV10+SOC single point with density of states (16 atoms, 60 k-points, 480-point k-mesh for the density of states): 2.8 min on 16 vCPUs (Intel Xeon).", "r²SCAN+rVV10+SOC single point with band energies (16 atoms, 60 k-points, bands at 15 k-points): 59 s on 16 vCPUs (Intel Xeon).", "Together these used 2.4 vCPU-hours."]}}